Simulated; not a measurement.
{"formula": "BaSrAg2Bi2", "space_group": "P-3m1", "property": "relaxed structure and formation energy", "method": {"name": "r²SCAN+rVV10", "program": "our DFT code", "known_error": "On compounds with a large volume per atom in our tests, it missed measured formation enthalpies by 0.06 eV per atom and volumes by 1.7% on average. Its competing phases and elements may have used one too. Put on one zero, their energies agreed within 0.13 meV per atom in nine of ten, but about one magnetic run in fifty ended in another state."}, "notes": ["The values with spin–orbit coupling rest on a further run, with no atom moved. All the others leave it out. In our tests on six compounds, our DFT code and VASP differed by 0.01 eV per atom on average in the coupling's effect on the formation energy.", "The hull is built from a list of measured and predicted phases of these elements, in the same method. Most of those were relaxed by a learned potential and then loosely by DFT, which in a few left the potential's cell as it was.", "In our tests the cohesive energies of 22 transition metals missed by 0.4 eV per atom on average, and a compound carries its elements' errors in proportion.", "Without spin–orbit coupling, which lowers free atoms of Tl, Pb, Bi and Po, the cohesive energy is too high.", "Our list of phases has no other structure of this formula, so none was compared."], "caution": "Some of these results are doubtful; see the notes after them.", "values": {"formation_energy_eV_per_atom": -0.756, "energy_above_hull_meV_per_atom": 0, "cohesive_energy_eV_per_atom": 3.36, "band_gap_eV": 0.0, "states_at_fermi_level_per_eV_per_atom": 0.006, "unenhanced_sommerfeld_coefficient_mJ_per_K2_per_mol_of_atoms": 0.013, "density_g_per_cm3": 7.67, "volume_Å3_per_atom": 30.99, "magnetic_order": "none", "formation_energy_with_spin_orbit_eV_per_atom": -0.737, "band_gap_with_spin_orbit_eV": 0.0, "states_at_fermi_level_with_spin_orbit_per_eV_per_atom": 0.011, "dimensions_of_bonding": 3, "is_polar": false, "nearest_neighbours_Å": {"Ag–Bi": 2.84, "Sr–Ag": 3.47, "Ba–Bi": 3.64}, "neighbours": {"Ba": "6 Bi at 3.64 Å and 6 Ag at 3.75 Å", "Sr": "6 Ag at 3.47 Å and 6 Bi at 3.56 Å", "Ag": "3 Bi at 2.84 Å, 3 Sr at 3.47 Å and 3 Ba at 3.75 Å", "Bi": "3 Ag at 2.84 Å, 3 Sr at 3.56 Å and 3 Ba at 3.64 Å"}, "lowest_mixture_of_other_formulas": [{"formula": "BaAgBi", "space_group": "P6_3/mmc", "share_of_atoms": 0.5, "formation_energy_eV_per_atom": -0.791, "structure_is_from": "the Materials Project"}, {"formula": "SrAgBi", "space_group": "P6_3/mmc", "share_of_atoms": 0.5, "formation_energy_eV_per_atom": -0.714, "structure_is_from": "the Materials Project"}], "energy_above_that_mixture_meV_per_atom": -4}, "structure": {"cell": {"a": 4.919, "c": 8.874}, "sites": [["Ba", "1a", 0, 0, 0], ["Sr", "1b", 0, 0, 0.5], ["Ag", "2d", "1/3", "2/3", 0.2754], ["Bi", "2d", "1/3", "2/3", 0.7428]], "relaxed_in": "r²SCAN+rVV10", "before_relaxation": {"source": "a calculated one from the Open Quantum Materials Database", "space_group": "P3m1", "cell": {"a": 4.969, "c": 9.02}, "sites": [["Ba", "1a", 0, 0, 0], ["Sr", "1a", 0, 0, 0.4987], ["Ag", "1b", "1/3", "2/3", 0.2748], ["Ag", "1c", "2/3", "1/3", 0.7414], ["Bi", "1b", "1/3", "2/3", 0.7364], ["Bi", "1c", "2/3", "1/3", 0.253]]}}, "notes_on_the_results": {"notes": ["DFT reaches this structure both by itself and after a learned potential has taken the relaxation's first steps. No distortion of lower symmetry was looked for, except any that an order of spins or orbitals brings, so the crystal may be unstable against one.", "The states at the Fermi level are averaged over about 0.1 eV. The mesh of k-points doesn't resolve so few, so they and the Sommerfeld coefficient are only rough.", "The crystal's relaxation began in space group P3m1 with 6 atoms in the primitive cell, and ended within 0.03 Å of the higher symmetry of space group P-3m1.", "The formation energy is relative to bcc Ba, fcc Sr (ferromagnetic in r²SCAN+rVV10, unlike the real metal; the moments lower it by about 8 meV per atom), fcc Ag and rhombohedral Bi.", "The relaxed crystal is itself among the listed phases, one from OQMD.", "No lower state came from starting with parallel spins.", "It has no gap, as the valence and conduction bands overlap, by at least 0.06 eV.", "With spin–orbit coupling any gap is at most 0.03 eV.", "Its bands, in r²SCAN+rVV10, touch or overlap only slightly, and that functional can close a real gap."]}, "run_times": {"relaxation_and_ground_state": ["The learned potential PET-MAD, first guess at the structure, which DFT may not use (6 atoms): 13 s on 4 vCPUs (Intel Xeon).", "Our DFT code, r²SCAN+rVV10 single point, 5 runs (6 atoms): from 8 s (75 k-points, spin-polarised) to 21 s (196 k-points, spin-polarised, light settings) on 4 vCPUs (AMD EPYC), summing to 78 s.", "Our DFT code, r²SCAN+rVV10 relaxation, 2 runs (6 atoms): 13 s (243 k-points, 7 steps) and 22 s (576 k-points, 3 steps) on 16 vCPUs (AMD EPYC).", "Our DFT code, r²SCAN+rVV10 relaxation (6 atoms, 108 k-points, 6 steps): 22 s on 4 vCPUs (AMD EPYC).", "Our DFT code, r²SCAN+rVV10 single point with band energies, 2 runs (6 atoms, 288 k-points): 24 s (bands at 161 k-points) and 34 s (bands at 430 k-points) on 16 vCPUs (AMD EPYC).", "Our DFT code, r²SCAN+rVV10 single point with band energies, 2 runs (6 atoms, 288 k-points): 16 s (bands at 6 k-points) and 19 s (bands at 8 k-points) on 4 vCPUs (AMD EPYC).", "Our DFT code, r²SCAN+rVV10 single point with density of states (6 atoms, 144 k-points, 1,152-point k-mesh for the density of states): 12 s on 16 vCPUs (AMD EPYC).", "Our DFT code, r²SCAN+rVV10+SOC single point with density of states (6 atoms, 144 k-points, 1,152-point k-mesh for the density of states): 49 s on 16 vCPUs (AMD EPYC).", "Our DFT code, r²SCAN+rVV10+SOC single point with band energies (6 atoms, 144 k-points, bands at 9 k-points): 11 s on 16 vCPUs (AMD EPYC).", "Together these used 54 vCPU-minutes."]}}